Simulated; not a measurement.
{"material": "amorphous Ge₀.₆Mg₀.₄O₁.₃₇N₀.₁₅ on SiGe₃", "family": "amorphous insulators on silicon, germanium and other cubic channels", "design": {"channel": "SiGe3", "host": "Ge", "guest": "Mg", "share": 0.4, "nitrogen": 0.1}, "what": "one periodic stack of amorphous Ge₀.₆Mg₀.₄O₁.₃₇N₀.₁₅ and SiGe₃(001), with two interfaces", "formula": "Mg23Ge98N10O92Si24", "method": "A stack is periodic, with two abrupt interfaces on SiGe₃(001), and has no native oxide, interlayer, hydrogen or fixed charge. The insulator has just enough extra anions to take the electrons of the faces' cut bonds. The channel is an unstrained, ordered cell of eight atoms, and not a random alloy. The insulator was melted and quenched between the faces by the learned potential PET-MAD, with every mass set to 25 u, under restraints that keep the channel whole, its back bonds free of anions, the anions apart and the film unpolarised. Then r²SCAN relaxed it for up to about eight steps at one k-point, with the channel's inner planes held, and lined up the two sides by the potentials at their atoms. The insulator's edges are medians over 6 cells of the glass alone, which PET-MAD quenched and r²SCAN relaxed. They are from PBE0 with 1/ε∞ of exact exchange, in one snapshot of PET-MAD's zero-point and 300 K vibrations. The channel's edges are HSE06's at r²SCAN's lattice, with the valence edge raised as spin–orbit coupling raises r²SCAN's. The code is our DFT code, but for the channel's lattice and spin–orbit shift and the glass's ε∞, which are VASP's.", "check_against_measurements": {"summary": "This method failed its check, against internal photoemission from one group on 12 channels and photoemission from seven groups on silicon. Between channels, a change in the insulator's conduction edge over the channel's valence edge was 0.68 eV off (root mean square), where 0.5 was allowed and predicting no change gives 0.70. A change of insulator was 0.69 eV off for electrons, against 0.64, and 0.87 for holes, against 0.92. Without silica, both were about twice as far off as predicting no change. Against internal photoemission, the conduction edges of insulators other than silica lay 0.5 eV too low on silicon, on average, and 0.5 eV too high on germanium. Barriers for holes were 0.7 eV too high on average, and Al₂O₃'s and HfO₂'s on silicon 0.9 to 2.3 eV too high. Nine of the alloy channels weren't compared, SiGe among them. The channel's gap, which the barrier for electrons subtracts, is unchecked, as are the density, the permittivity and the bonds.", "properties": {}}, "caveats": ["The potential feels no long-range field, and it sets where the ions near the interface end up, and so the interface's dipole. Melting eight pairs again in r²SCAN moved their mean barriers by up to 0.7 eV, and the standard errors leave that out.", "A stack has a gap if r²SCAN gives it over 0.3 eV at its one k-point. The others are averaged in, and the mean is unsound if they are the majority.", "By our own rule, a cell is partly crystallised if its cations' strongest Bragg peak is over half a perfect crystal's. Glassy ones have 0.15 to 0.4 of it, and some lie between.", "The hybrid's gaps of these glasses can miss those of real films by about 2 eV either way. Silica's is 9.9 eV against a measured 8.9 (Afanas'ev and Stesmans, 2000)."], "this_stack": {"electron_barrier_ev": 1.026, "hole_barrier_ev": 3.658, "r2scan_gap_at_one_k_point_ev": 0.084}, "mean_of_all_stacks": {"electron_barrier_ev": 1.176, "hole_barrier_ev": 3.507, "percent_with_a_gap": 50.0}, "partly_crystallised": false, "strongest_bragg_peak_of_the_cations": 0.166, "mean_atom_of_the_channel_faces": {"bonds_to_insulator_anions": 2.188, "bonds_to_insulator_cations": 0.25, "bonds_along_the_face": 0.0, "share_with_under_four_bonds": 0.0}, "largest_force_left_ev_angstrom": 0.072, "quench_ps": 14.1, "structure_from_learned_potential": {"lattice_angstrom": [[11.229, 0.0, 0.0], [0.0, 11.229, 0.0], [0.0, 0.0, 33.374]], "sites_fractional": [["Ge", 0.0037, 0.9775, 0.411], ["Ge", 0.2892, 0.2938, 0.417], ["Ge", 0.0379, 0.5319, 0.4188], ["Ge", 0.2461, 0.7479, 0.4218], ["Ge", 0.5267, 0.0263, 0.4213], ["Ge", 0.7407, 0.2474, 0.4175], ["Ge", 0.5111, 0.4882, 0.4132], ["Ge", 0.7901, 0.8058, 0.432], ["Ge", 0.3754, 0.1265, 0.3793], ["Ge", 0.3836, 0.6328, 0.3791], ["Ge", 0.8833, 0.1289, 0.3779], ["Ge", 0.8703, 0.6351, 0.3847], ["Si", 0.1409, 0.392, 0.3755], ["Si", 0.1367, 0.8655, 0.3719], ["Si", 0.6354, 0.3738, 0.371], ["Si", 0.6419, 0.8837, 0.3816], ["Si", 0.2533, 0.0014, 0.3364], ["Si", 0.2608, 0.5104, 0.3353], ["Si", 0.7543, 0.0052, 0.3371], ["Si", 0.7581, 0.5072, 0.3372], ["Ge", 0.009, 0.2594, 0.3378], ["Ge", 0.9979, 0.7459, 0.3366], ["Ge", 0.5012, 0.2487, 0.3353], ["Ge", 0.5111, 0.7599, 0.3391], ["Ge", 0.1264, 0.1236, 0.2944], ["Ge", 0.3736, 0.3764, 0.2944], ["Ge", 0.1264, 0.6236, 0.2944], ["Ge", 0.3736, 0.8764, 0.2944], ["Ge", 0.6264, 0.1236, 0.2944], ["Ge", 0.8736, 0.3764, 0.2944], ["Ge", 0.6264, 0.6236, 0.2944], ["Ge", 0.8736, 0.8764, 0.2944], ["Ge", 0.0014, 0.9986, 0.2514], ["Ge", 0.2486, 0.2514, 0.2514], ["Ge", 0.0014, 0.4986, 0.2514], ["Ge", 0.2486, 0.7514, 0.2514], ["Ge", 0.5014, 0.9986, 0.2514], ["Ge", 0.7486, 0.2514, 0.2514], ["Ge", 0.5014, 0.4986, 0.2514], ["Ge", 0.7486, 0.7514, 0.2514], ["Ge", 0.3736, 0.1236, 0.2094], ["Ge", 0.3736, 0.6236, 0.2094], ["Ge", 0.8736, 0.1236, 0.2094], ["Ge", 0.8736, 0.6236, 0.2094], ["Si", 0.1264, 0.3764, 0.2093], ["Si", 0.1264, 0.8764, 0.2093], ["Si", 0.6264, 0.3764, 0.2093], ["Si", 0.6264, 0.8764, 0.2093], ["Si", 0.2486, 0.9986, 0.1682], ["Si", 0.2486, 0.4986, 0.1682], ["Si", 0.7486, 0.9986, 0.1682], ["Si", 0.7486, 0.4986, 0.1682], ["Ge", 0.0014, 0.2514, 0.1682], ["Ge", 0.0014, 0.7514, 0.1682], ["Ge", 0.5014, 0.2514, 0.1682], ["Ge", 0.5014, 0.7514, 0.1682], ["Ge", 0.1264, 0.1236, 0.1262], ["Ge", 0.3736, 0.3764, 0.1262], ["Ge", 0.1264, 0.6236, 0.1262], ["Ge", 0.3736, 0.8764, 0.1262], ["Ge", 0.6264, 0.1236, 0.1262], ["Ge", 0.8736, 0.3764, 0.1262], ["Ge", 0.6264, 0.6236, 0.1262], ["Ge", 0.8736, 0.8764, 0.1262], ["Ge", 0.0071, 0.9945, 0.0831], ["Ge", 0.2471, 0.2538, 0.083], ["Ge", 0.9974, 0.5045, 0.082], ["Ge", 0.2506, 0.7493, 0.0804], ["Ge", 0.5043, 0.9978, 0.0815], ["Ge", 0.7454, 0.2571, 0.0806], ["Ge", 0.5021, 0.4989, 0.0822], ["Ge", 0.7484, 0.7519, 0.0827], ["Ge", 0.3776, 0.1274, 0.0419], ["Ge", 0.3626, 0.6035, 0.0382], ["Ge", 0.8706, 0.1164, 0.0446], ["Ge", 0.8574, 0.6167, 0.0386], ["Si", 0.1258, 0.3829, 0.0422], ["Si", 0.1301, 0.8768, 0.0371], ["Si", 0.6271, 0.389, 0.0358], ["Si", 0.6286, 0.874, 0.0386], ["Si", 0.2409, 0.0279, 0.9989], ["Si", 0.2858, 0.4465, 0.9608], ["Si", 0.7699, 0.9869, 0.9982], ["Si", 0.6785, 0.5053, 0.9763], ["Ge", 0.0097, 0.2333, 0.0044], ["Ge", 0.973, 0.7684, 0.9978], ["Ge", 0.4766, 0.2739, 0.9972], ["Ge", 0.5103, 0.7276, 0.9979], ["Mg", 0.0773, 0.2033, 0.5589], ["O", 0.5401, 0.2091, 0.7781], ["O", 0.2717, 0.7959, 0.7619], ["Ge", 0.4273, 0.5546, 0.7059], ["Mg", 0.3873, 0.1197, 0.5688], ["Ge", 0.2596, 0.341, 0.7099], ["O", 0.4933, 0.0357, 0.6097], ["Ge", 0.0898, 0.6036, 0.9341], ["O", 0.8165, 0.4949, 0.5113], ["O", 0.1706, 0.4635, 0.6058], ["O", 0.3316, 0.9561, 0.5498], ["Ge", 0.9503, 0.7494, 0.5842], ["O", 0.4896, 0.8038, 0.8069], ["Ge", 0.3808, 0.7114, 0.7871], ["O", 0.7111, 0.3684, 0.5945], ["O", 0.5585, 0.5743, 0.6802], ["O", 0.3745, 0.5106, 0.9296], ["O", 0.5599, 0.8423, 0.5387], ["Ge", 0.1987, 0.9791, 0.6808], ["Mg", 0.172, 0.3813, 0.8875], ["O", 0.1401, 0.6387, 0.4373], ["N", 0.4912, 0.8395, 0.6616], ["O", 0.9995, 0.1781, 0.7235], ["Ge", 0.2938, 0.1942, 0.8542], ["Ge", 0.739, 0.3297, 0.8485], ["O", 0.0704, 0.0414, 0.6584], ["O", 0.3147, 0.2068, 0.7286], ["Ge", 0.9837, 0.4457, 0.8096], ["N", 0.1351, 0.4431, 0.8314], ["O", 0.632, 0.1428, 0.4363], ["O", 0.3151, 0.6329, 0.6811], ["Mg", 0.4123, 0.8866, 0.5018], ["O", 0.8403, 0.0714, 0.8862], ["Ge", 0.6714, 0.1541, 0.8021], ["O", 0.7907, 0.3207, 0.9005], ["O", 0.3899, 0.0805, 0.8683], ["N", 0.0077, 0.5198, 0.6733], ["O", 0.2127, 0.3363, 0.9421], ["Mg", 0.2155, 0.6439, 0.5744], ["N", 0.66, 0.0043, 0.8197], ["O", 0.8699, 0.8939, 0.9771], ["O", 0.3951, 0.0084, 0.7667], ["Ge", 0.6865, 0.4524, 0.4876], ["Ge", 0.4463, 0.1384, 0.7428], ["N", 0.7628, 0.3169, 0.467], ["O", 0.6128, 0.5386, 0.4509], ["O", 0.7612, 0.1861, 0.7501], ["O", 0.7173, 0.0717, 0.9644], ["Mg", 0.6735, 0.478, 0.6531], ["Ge", 0.5691, 0.3381, 0.5652], ["Ge", 0.9185, 0.3479, 0.486], ["O", 0.1824, 0.5482, 0.9729], ["O", 0.7189, 0.7763, 0.4794], ["O", 0.1385, 0.0924, 0.5169], ["Mg", 0.0349, 0.5279, 0.7328], ["Ge", 0.8545, 0.8103, 0.7392], ["O", 0.1573, 0.9885, 0.7317], ["O", 0.9974, 0.0449, 0.5719], ["Mg", 0.4477, 0.0652, 0.9257], ["O", 0.9285, 0.5975, 0.5853], ["O", 0.9809, 0.2191, 0.4603], ["O", 0.9585, 0.7781, 0.6369], ["O", 0.213, 0.8368, 0.6623], ["O", 0.1658, 0.3082, 0.6689], ["O", 0.3291, 0.0542, 0.6691], ["Mg", 0.1544, 0.1709, 0.9374], ["Mg", 0.8852, 0.7271, 0.8325], ["O", 0.1284, 0.1223, 0.9952], ["Ge", 0.8039, 0.25, 0.6244], ["O", 0.5855, 0.947, 0.8965], ["O", 0.2899, 0.0354, 0.9532], ["O", 0.3987, 0.4042, 0.6979], ["O", 0.6111, 0.4396, 0.9414], ["Mg", 0.4813, 0.3818, 0.9086], ["O", 0.4115, 0.3809, 0.4337], ["O", 0.1916, 0.6053, 0.8925], ["Mg", 0.6351, 0.7307, 0.6822], ["O", 0.0781, 0.759, 0.8476], ["O", 0.7005, 0.7922, 0.7317], ["Ge", 0.1449, 0.6121, 0.8384], ["Ge", 0.849, 0.0138, 0.5659], ["Ge", 0.0727, 0.411, 0.6437], ["O", 0.0067, 0.4797, 0.9113], ["Mg", 0.6617, 0.8126, 0.7908], ["O", 0.449, 0.6089, 0.7548], ["O", 0.5369, 0.1999, 0.5438], ["O", 0.068, 0.9623, 0.8892], ["O", 0.3141, 0.8125, 0.4618], ["Ge", 0.3489, 0.7613, 0.6533], ["O", 0.746, 0.0148, 0.522], ["O", 0.5775, 0.4355, 0.5247], ["O", 0.3158, 0.8344, 0.8752], ["O", 0.7661, 0.6263, 0.6571], ["O", 0.8584, 0.4311, 0.8411], ["O", 0.2361, 0.2547, 0.4644], ["O", 0.5025, 0.0036, 0.4725], ["O", 0.9384, 0.6933, 0.7174], ["Ge", 0.9568, 0.0613, 0.693], ["Mg", 0.8771, 0.4506, 0.5644], ["O", 0.1896, 0.4336, 0.7444], ["N", 0.8279, 0.8489, 0.5649], ["O", 0.294, 0.5149, 0.5446], ["O", 0.796, 0.8364, 0.8806], ["Mg", 0.9346, 0.8781, 0.9174], ["O", 0.4815, 0.2283, 0.9459], ["O", 0.4493, 0.3781, 0.5963], ["O", 0.1846, 0.9745, 0.8182], ["Ge", 0.2506, 0.948, 0.7713], ["O", 0.8232, 0.4824, 0.9673], ["Ge", 0.7245, 0.9751, 0.8698], ["O", 0.9632, 0.3204, 0.5356], ["Mg", 0.4535, 0.871, 0.5852], ["O", 0.0014, 0.6052, 0.8034], ["Ge", 0.1733, 0.8795, 0.8624], ["O", 0.7838, 0.5914, 0.8933], ["O", 0.133, 0.0482, 0.4323], ["O", 0.5439, 0.6658, 0.8823], ["O", 0.9475, 0.3197, 0.6178], ["O", 0.8229, 0.1219, 0.6686], ["N", 0.0131, 0.7351, 0.9457], ["N", 0.9378, 0.3955, 0.7612], ["O", 0.6465, 0.6507, 0.9765], ["O", 0.7097, 0.3033, 0.6675], ["O", 0.2528, 0.247, 0.571], ["O", 0.7181, 0.6635, 0.819], ["Ge", 0.2883, 0.3936, 0.8006], ["Mg", 0.6183, 0.119, 0.4987], ["Ge", 0.2956, 0.3968, 0.5765], ["Ge", 0.477, 0.0016, 0.6602], ["O", 0.3478, 0.333, 0.8708], ["Mg", 0.8179, 0.176, 0.9332], ["O", 0.9744, 0.2258, 0.9524], ["O", 0.1478, 0.1949, 0.8783], ["O", 0.7722, 0.1341, 0.5909], ["Mg", 0.4596, 0.9275, 0.8492], ["Ge", 0.6978, 0.1729, 0.7002], ["Mg", 0.0073, 0.1006, 0.8561], ["Ge", 0.6582, 0.5885, 0.8593], ["Mg", 0.1502, 0.9434, 0.5487], ["O", 0.859, 0.8389, 0.7896], ["O", 0.3652, 0.3961, 0.9984], ["Mg", 0.6181, 0.7788, 0.92], ["O", 0.4637, 0.7808, 0.9506], ["O", 0.9268, 0.1743, 0.8105], ["O", 0.0049, 0.4595, 0.4634], ["Mg", 0.3757, 0.6757, 0.9057], ["N", 0.5533, 0.1003, 0.6999], ["O", 0.0936, 0.7785, 0.5635], ["O", 0.6168, 0.4334, 0.8539], ["O", 0.3461, 0.734, 0.6016], ["Ge", 0.8502, 0.4651, 0.9156], ["Ge", 0.9191, 0.6487, 0.6639], ["O", 0.8886, 0.939, 0.712], ["Ge", 0.9242, 0.2398, 0.7642], ["O", 0.2568, 0.2262, 0.8045], ["Ge", 0.7095, 0.8531, 0.5254], ["Ge", 0.1189, 0.1529, 0.4708], ["N", 0.9123, 0.8966, 0.4444], ["O", 0.2941, 0.6313, 0.8216]]}, "structure_after_r2scan": {"lattice_angstrom": [[11.229, 0.0, 0.0], [0.0, 11.229, 0.0], [0.0, 0.0, 33.374]], "sites_fractional": [["Ge", 0.9939, 0.9715, 0.413], ["Ge", 0.2848, 0.2877, 0.4193], ["Ge", 0.0289, 0.527, 0.4216], ["Ge", 0.234, 0.744, 0.422], ["Ge", 0.5227, 0.0277, 0.4214], ["Ge", 0.7317, 0.2483, 0.4193], ["Ge", 0.5006, 0.4844, 0.4147], ["Ge", 0.7807, 0.8019, 0.4316], ["Ge", 0.3713, 0.125, 0.3793], ["Ge", 0.3773, 0.6311, 0.38], ["Ge", 0.8772, 0.1294, 0.3798], ["Ge", 0.8656, 0.6296, 0.3854], ["Si", 0.135, 0.3875, 0.3784], ["Si", 0.1292, 0.8643, 0.3723], ["Si", 0.6283, 0.3732, 0.3721], ["Si", 0.6365, 0.8844, 0.3816], ["Si", 0.2496, 0.9986, 0.3366], ["Si", 0.2555, 0.5062, 0.3368], ["Si", 0.7526, 0.0045, 0.3377], ["Si", 0.7537, 0.5041, 0.3375], ["Ge", 0.0062, 0.2565, 0.3386], ["Ge", 0.9935, 0.7422, 0.3371], ["Ge", 0.4984, 0.2465, 0.3356], ["Ge", 0.5074, 0.7572, 0.3392], ["Ge", 0.1264, 0.1236, 0.2944], ["Ge", 0.3736, 0.3764, 0.2944], ["Ge", 0.1264, 0.6236, 0.2944], ["Ge", 0.3736, 0.8764, 0.2944], ["Ge", 0.6264, 0.1236, 0.2944], ["Ge", 0.8736, 0.3764, 0.2944], ["Ge", 0.6264, 0.6236, 0.2944], ["Ge", 0.8736, 0.8764, 0.2944], ["Ge", 0.0014, 0.9986, 0.2514], ["Ge", 0.2486, 0.2514, 0.2514], ["Ge", 0.0014, 0.4986, 0.2514], ["Ge", 0.2486, 0.7514, 0.2514], ["Ge", 0.5014, 0.9986, 0.2514], ["Ge", 0.7486, 0.2514, 0.2514], ["Ge", 0.5014, 0.4986, 0.2514], ["Ge", 0.7486, 0.7514, 0.2514], ["Ge", 0.3736, 0.1236, 0.2094], ["Ge", 0.3736, 0.6236, 0.2094], ["Ge", 0.8736, 0.1236, 0.2094], ["Ge", 0.8736, 0.6236, 0.2094], ["Si", 0.1264, 0.3764, 0.2093], ["Si", 0.1264, 0.8764, 0.2093], ["Si", 0.6264, 0.3764, 0.2093], ["Si", 0.6264, 0.8764, 0.2093], ["Si", 0.2486, 0.9986, 0.1682], ["Si", 0.2486, 0.4986, 0.1682], ["Si", 0.7486, 0.9986, 0.1682], ["Si", 0.7486, 0.4986, 0.1682], ["Ge", 0.0014, 0.2514, 0.1682], ["Ge", 0.0014, 0.7514, 0.1682], ["Ge", 0.5014, 0.2514, 0.1682], ["Ge", 0.5014, 0.7514, 0.1682], ["Ge", 0.1264, 0.1236, 0.1262], ["Ge", 0.3736, 0.3764, 0.1262], ["Ge", 0.1264, 0.6236, 0.1262], ["Ge", 0.3736, 0.8764, 0.1262], ["Ge", 0.6264, 0.1236, 0.1262], ["Ge", 0.8736, 0.3764, 0.1262], ["Ge", 0.6264, 0.6236, 0.1262], ["Ge", 0.8736, 0.8764, 0.1262], ["Ge", 0.0044, 0.9953, 0.0835], ["Ge", 0.2511, 0.2505, 0.0836], ["Ge", 0.9962, 0.5069, 0.0829], ["Ge", 0.2458, 0.7505, 0.0818], ["Ge", 0.5046, 0.9945, 0.0826], ["Ge", 0.7426, 0.2558, 0.0814], ["Ge", 0.4986, 0.4959, 0.0829], ["Ge", 0.7473, 0.7489, 0.0829], ["Ge", 0.374, 0.1172, 0.0425], ["Ge", 0.3359, 0.5845, 0.0437], ["Ge", 0.8647, 0.1137, 0.0445], ["Ge", 0.8477, 0.6059, 0.0393], ["Si", 0.1411, 0.397, 0.0448], ["Si", 0.1203, 0.8698, 0.0379], ["Si", 0.6163, 0.3794, 0.0364], ["Si", 0.6158, 0.8605, 0.0393], ["Si", 0.23, 0.0201, 0.0027], ["Si", 0.269, 0.424, 0.9597], ["Si", 0.7595, 0.9743, 0.0005], ["Si", 0.6601, 0.4909, 0.9774], ["Ge", 0.0079, 0.2364, 0.0053], ["Ge", 0.9626, 0.7563, 0.0003], ["Ge", 0.467, 0.2618, 0.9964], ["Ge", 0.4851, 0.7073, 0.9998], ["Mg", 0.0476, 0.1936, 0.5608], ["O", 0.5079, 0.1848, 0.7799], ["O", 0.2414, 0.773, 0.7649], ["Ge", 0.3927, 0.5386, 0.7043], ["Mg", 0.3572, 0.1059, 0.5687], ["Ge", 0.2252, 0.3296, 0.7106], ["O", 0.4512, 0.0199, 0.6116], ["Ge", 0.0684, 0.5825, 0.9352], ["O", 0.7753, 0.5209, 0.5195], ["O", 0.146, 0.4444, 0.608], ["O", 0.3066, 0.9434, 0.5486], ["Ge", 0.9255, 0.7393, 0.5849], ["O", 0.4646, 0.7814, 0.8072], ["Ge", 0.3551, 0.6892, 0.7875], ["O", 0.6831, 0.352, 0.5946], ["O", 0.5241, 0.5566, 0.6784], ["O", 0.3538, 0.488, 0.9276], ["O", 0.5389, 0.8336, 0.538], ["Ge", 0.1681, 0.9601, 0.6812], ["Mg", 0.1378, 0.3548, 0.8891], ["O", 0.126, 0.6389, 0.4383], ["N", 0.4627, 0.8234, 0.6638], ["O", 0.9694, 0.1462, 0.7264], ["Ge", 0.2692, 0.1656, 0.8561], ["Ge", 0.7185, 0.3052, 0.8488], ["O", 0.0396, 0.0226, 0.6594], ["O", 0.2841, 0.2004, 0.7328], ["Ge", 0.9647, 0.4213, 0.8094], ["N", 0.1136, 0.4197, 0.8329], ["O", 0.6245, 0.1443, 0.4401], ["O", 0.2823, 0.6233, 0.6809], ["Mg", 0.3949, 0.8816, 0.5006], ["O", 0.8197, 0.0495, 0.8875], ["Ge", 0.6414, 0.1312, 0.802], ["O", 0.765, 0.2975, 0.902], ["O", 0.3692, 0.0573, 0.8713], ["N", 0.9679, 0.4925, 0.6724], ["O", 0.197, 0.3122, 0.9417], ["Mg", 0.1923, 0.6347, 0.5718], ["N", 0.6339, 0.9836, 0.8221], ["O", 0.8601, 0.8816, 0.9794], ["O", 0.3628, 0.9891, 0.766], ["Ge", 0.6741, 0.4542, 0.4892], ["Ge", 0.4128, 0.121, 0.7426], ["N", 0.7636, 0.3292, 0.4665], ["O", 0.5966, 0.538, 0.4531], ["O", 0.7297, 0.1679, 0.7509], ["O", 0.7041, 0.0573, 0.9665], ["Mg", 0.6369, 0.4601, 0.65], ["Ge", 0.5432, 0.3213, 0.5638], ["Ge", 0.9187, 0.3387, 0.4841], ["O", 0.1639, 0.5228, 0.973], ["O", 0.6995, 0.7718, 0.4772], ["O", 0.1142, 0.0861, 0.519], ["Mg", 0.9985, 0.5101, 0.7313], ["Ge", 0.8239, 0.7845, 0.7371], ["O", 0.1226, 0.9563, 0.7319], ["O", 0.9715, 0.0329, 0.5726], ["Mg", 0.4311, 0.045, 0.9278], ["O", 0.9085, 0.5852, 0.5916], ["O", 0.9873, 0.2201, 0.4583], ["O", 0.9277, 0.7651, 0.6379], ["O", 0.188, 0.8277, 0.6564], ["O", 0.1316, 0.2846, 0.6706], ["O", 0.3024, 0.0367, 0.6781], ["Mg", 0.1368, 0.1458, 0.9393], ["Mg", 0.8623, 0.705, 0.8312], ["O", 0.1241, 0.1212, 0.9995], ["Ge", 0.7752, 0.2345, 0.6241], ["O", 0.5674, 0.9227, 0.8989], ["O", 0.274, 0.0189, 0.9561], ["O", 0.3634, 0.3891, 0.6954], ["O", 0.5865, 0.4269, 0.9433], ["Mg", 0.4648, 0.3628, 0.9074], ["O", 0.4039, 0.3771, 0.4363], ["O", 0.1672, 0.5856, 0.8932], ["Mg", 0.6055, 0.7104, 0.681], ["O", 0.0567, 0.736, 0.8472], ["O", 0.6693, 0.7646, 0.7315], ["Ge", 0.1239, 0.5884, 0.8388], ["Ge", 0.8238, 0.0001, 0.5658], ["Ge", 0.0437, 0.3881, 0.6438], ["O", 0.9857, 0.4568, 0.9128], ["Mg", 0.636, 0.7846, 0.79], ["O", 0.4193, 0.5895, 0.7535], ["O", 0.511, 0.1781, 0.5467], ["O", 0.0463, 0.938, 0.8902], ["O", 0.2937, 0.8029, 0.4643], ["Ge", 0.323, 0.7465, 0.6517], ["O", 0.725, 0.0036, 0.5217], ["O", 0.5566, 0.4, 0.5195], ["O", 0.2932, 0.8144, 0.876], ["O", 0.7326, 0.6067, 0.6546], ["O", 0.8434, 0.4015, 0.8436], ["O", 0.2406, 0.2384, 0.4673], ["O", 0.4879, 0.9971, 0.4716], ["O", 0.9063, 0.6691, 0.7148], ["Ge", 0.9235, 0.0372, 0.6933], ["Mg", 0.8515, 0.4464, 0.5641], ["O", 0.1561, 0.431, 0.7413], ["N", 0.8025, 0.8354, 0.5651], ["O", 0.2642, 0.4994, 0.5447], ["O", 0.7794, 0.8145, 0.88], ["Mg", 0.9144, 0.8529, 0.9184], ["O", 0.466, 0.2117, 0.9453], ["O", 0.4255, 0.3684, 0.595], ["O", 0.1573, 0.9543, 0.819], ["Ge", 0.2201, 0.9261, 0.7713], ["O", 0.803, 0.4645, 0.9666], ["Ge", 0.7045, 0.9524, 0.871], ["O", 0.9411, 0.3174, 0.5354], ["Mg", 0.427, 0.8587, 0.5834], ["O", 0.9785, 0.5807, 0.8045], ["Ge", 0.1504, 0.8562, 0.8625], ["O", 0.7629, 0.5693, 0.8931], ["O", 0.1264, 0.0337, 0.4355], ["O", 0.5234, 0.6455, 0.8831], ["O", 0.9214, 0.2963, 0.6168], ["O", 0.7941, 0.1075, 0.6696], ["N", 0.9956, 0.7148, 0.9481], ["N", 0.9096, 0.3711, 0.7625], ["O", 0.6273, 0.6366, 0.9778], ["O", 0.6796, 0.2873, 0.6675], ["O", 0.226, 0.2334, 0.5728], ["O", 0.6948, 0.6381, 0.8187], ["Ge", 0.2729, 0.362, 0.8064], ["Mg", 0.5955, 0.1086, 0.5005], ["Ge", 0.2688, 0.3831, 0.5772], ["Ge", 0.4458, 0.9847, 0.6621], ["O", 0.3244, 0.3106, 0.868], ["Mg", 0.8074, 0.156, 0.9347], ["O", 0.9644, 0.208, 0.9539], ["O", 0.1242, 0.1693, 0.8802], ["O", 0.7433, 0.115, 0.5922], ["Mg", 0.4396, 0.9043, 0.8507], ["Ge", 0.6682, 0.1574, 0.7002], ["Mg", 0.9842, 0.0743, 0.8558], ["Ge", 0.6361, 0.5666, 0.8597], ["Mg", 0.1259, 0.9311, 0.5473], ["O", 0.8308, 0.8132, 0.7877], ["O", 0.3486, 0.377, 0.9977], ["Mg", 0.5939, 0.7532, 0.9231], ["O", 0.4374, 0.7556, 0.9519], ["O", 0.8968, 0.1487, 0.8116], ["O", 0.992, 0.4685, 0.4689], ["Mg", 0.3521, 0.6542, 0.9049], ["N", 0.5241, 0.0841, 0.701], ["O", 0.0677, 0.7666, 0.5635], ["O", 0.5959, 0.4104, 0.8553], ["O", 0.3251, 0.7179, 0.6001], ["Ge", 0.8283, 0.4425, 0.9152], ["Ge", 0.8877, 0.6241, 0.6588], ["O", 0.8458, 0.9179, 0.7104], ["Ge", 0.8941, 0.2155, 0.7653], ["O", 0.2325, 0.1971, 0.8068], ["Ge", 0.6884, 0.8409, 0.5239], ["Ge", 0.1184, 0.1431, 0.4719], ["N", 0.9021, 0.8917, 0.4471], ["O", 0.2755, 0.6098, 0.8243]]}, "definitions": "The barrier for holes is the channel's valence edge less the insulator's, and that for electrons is the insulator's conduction edge less the channel's. By our own rule, the glass's valence edge passes over one filled level for every 20 anions, which in oxides usually puts it 0.2 to 0.7 eV under the highest, and with nitrogen can put it further. Its conduction edge passes over up to as many empty levels that are spread over fewer than ten atoms.", "run_times": ["r²SCAN and HSE06 on the channel's crystal in our DFT code (8 atoms): 227 s on 16 vCPUs (AMD EPYC).", "melt, quench and vibrations of the glass with PET-MAD, 6 runs (121 atoms): 3,193 to 3,471 s each on 4 vCPUs (AMD EPYC).", "r²SCAN relaxation of the glass in our DFT code, 6 runs (121 atoms): 292 to 993 s each on 16 vCPUs (AMD EPYC, Intel Xeon).", "levels of the glass in our DFT code, once with HSE06 and twice with dielectric-dependent PBE0, 6 runs (121 atoms): 410 to 2,894 s each on 16 vCPUs (AMD EPYC, Intel Xeon).", "melt and quench of the insulator on the channel with PET-MAD, 10 runs (247 atoms): 771 to 1,704 s each on 16 vCPUs (AMD EPYC, Intel Xeon).", "r²SCAN relaxation of the stack in our DFT code, 10 runs (247 atoms): 193 to 1,068 s each on 16 vCPUs (Intel Xeon)."]}